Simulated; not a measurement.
{"formula": "BaCoS2", "space_group": "P-1", "property": "surface energy and band edges", "of": {"face": "(0 1 0)", "termination": "S, with Ba at 0.38 Å beneath it as cut"}, "method": {"name": "r²SCAN on a slab", "program": "dft", "known_error": "Magnets with a gap are untested, and on ten faces of other crystals ionisation energies were on average 0.8 eV too low in r²SCAN and 0.4 eV off in HSE06, and up to 1.7 and 1.1 too low."}, "notes": ["The slab was started in the crystal's magnetic order, and no other was tried at the face.", "The moments are sizes, for each element's outermost atoms, however deep those lie. Each is within a sphere whose radius is about 0.4 of its atom's shortest bond, so a change in that bond at the face changes the value by that alone.", "The cut breaks 9.7 Ba–S (3.12 to 3.18 Å) bonds per nm², for the two new faces together.", "The slab's atoms weren't shaken in DFT, so any distortion that orders the orbitals at the face may have been missed. In our tests with a U on six faces whose ions have a choice of orbitals, shaking lowered two surface energies, by 12 and 23%.", "The slab is bare and stoichiometric. A learned potential (PET-OMat) chose its cut and starting positions, from which r²SCAN relaxed it, with its middle held. A reconstruction may have been missed.", "The remaining notes are on the crystal's structure and ground state.", "r²SCAN's large moments can open a gap in a chalcogenide or pnictide of Fe, Co or Ni that is really a metal, as FeSe is, though a real gap may also be over twice as wide.", "r²SCAN can choose the wrong magnetic order, or give one to a crystal that really has none."], "values": {"surface_energy_J_per_m2": 0.34, "ionisation_energy_eV": 3.78, "electron_affinity_eV": 3.38, "gap_at_face_eV": 0.4, "tensile_surface_stress_averaged_over_directions_N_per_m": 0.7, "outer_atoms_move_out_from_slab_middle_A": {"S": 0.01}, "moment_within_spheres_of_topmost_atoms_μB": {"Co": 2.22}, "their_moment_within_spheres_in_the_crystal_μB": {"Co": 2.23}}, "structure": {"cell": {"a": 4.377, "b": 8.952, "c": 9.434, "alpha": 90.14, "beta": 90.11, "gamma": 90.05}, "sites": [["Ba", "2i", 0.2487, 0.2008, 0.3778], ["Ba", "2i", 0.251, 0.1933, 0.8728], ["Co", "2i", 0.2525, 0.5902, 0.368], ["Co", "2i", 0.2529, 0.5902, 0.8808], ["S", "2i", 0.2483, 0.8451, 0.8723], ["S", "2i", 0.2494, 0.8458, 0.377], ["S", "2i", 0.2495, 0.5158, 0.6251], ["S", "2i", 0.2495, 0.5193, 0.1245]], "relaxed_in": "r²SCAN", "starting_structure": "a measured one from the Crystallography Open Database", "slab": {"atoms": 96, "thickness_A": 26.9, "surface_cell": {"a": 8.75, "b": 10.39, "gamma": 114.8}}}, "ground_state": {"method": "r²SCAN", "program": "dft", "energy_above_hull_meV_per_atom": 53, "magnetic_order": "antiferromagnetic"}, "notes_on_the_results": {"notes": ["A calculation of the band edges in HSE06 failed.", "The remaining notes are on the crystal's structure and ground state.", "The crystal's structure is within 0.1 Å of space group P2_1/m.", "The crystal's relaxation began in space group Cmme with 8 atoms in the primitive cell, and didn't keep that symmetry."]}, "run_times": {"this_property": ["The learned potential PET-OMat, first guess at the structure, which DFT may not use (32 atoms): 13 s on 4 vCPUs (AMD EPYC).", "The learned potential PET-OMat, screening and relaxations of candidate slabs, 5 runs: from 10 s (at most 96 atoms) to 4.3 min (at most 96 atoms, 12 faces) on 16 vCPUs, summing to 13 min.", "r²SCAN relaxation in a fixed cell, 7 runs (spin-polarised, cell with vacuum): from 2.2 min (64 atoms, 9 k-points, 5 steps) to 4.8 min (64 atoms, 9 k-points, 15 steps) on 16 vCPUs (AMD EPYC), summing to 27 min.", "r²SCAN relaxation in a fixed cell (192 atoms, 3 k-points, spin-polarised, cell with vacuum, 9 steps): 10 min on 32 vCPUs (AMD EPYC).", "r²SCAN single point, 13 runs (spin-polarised): from 42 s (64 atoms, 4 k-points, cell with vacuum) to 7.7 min (128 atoms, 8 k-points, cell with vacuum) on 16 vCPUs (AMD EPYC), summing to 35 min.", "r²SCAN single point (192 atoms, 8 k-points, spin-polarised, cell with vacuum): 17 min on 32 vCPUs (AMD EPYC).", "r²SCAN single point with band energies, 5 runs (spin-polarised): from 18 s (32 atoms, 12 k-points, bands at 1 k-point) to 9.0 min (96 atoms, 16 k-points, bands at 20 k-points, cell with vacuum) on 16 vCPUs (AMD EPYC), summing to 24 min.", "r²SCAN single point with band energies (192 atoms, 8 k-points, bands at 11 k-points, spin-polarised, cell with vacuum): 37 min on 32 vCPUs (AMD EPYC).", "HSE06 single point with band energies (32 atoms, 12 k-points, bands at 3 k-points, spin-polarised): 2.8 min on 32 vCPUs (AMD EPYC).", "HSE06 single point, with its SCF unconverged, 3 runs (64 atoms, 4 k-points, spin-polarised, cell with vacuum): 12 to 15 min each on 32 vCPUs (AMD EPYC), summing to 39 min.", "HSE06 single point, unfinished, 3 runs (64 atoms, 4 k-points, spin-polarised, cell with vacuum): 5.0 h each on 32 vCPUs (AMD EPYC), summing to 15 h.", "Together these used 563 vCPU-hours.", "These runs were for 4 cuts of its faces together."]}}